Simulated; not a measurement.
{"formula": "Y4SnSe2S", "space_group": "Imma", "property": "Bader charges", "method": {"name": "r²SCAN+rVV10, with Bader's analysis of the density", "program": "our DFT code", "known_error": "In our tests on over 100 crystals, our DFT code's and VASP's mean charges of an element differed by 0.01 e in the median, and by about 0.3 e at most, in perchlorates, where our DFT code's match a calculation with all the electrons."}, "notes": ["Sites are numbered by element in the order of the structure's list, and are given only where an element's atoms differ by 0.05 e or more.", "A Bader charge is not an oxidation state: in a salt it's usually smaller, and in an alloy it also counts how the atoms share the space.", "Our own script averages the atoms' charges, and gives any maximum of the density on a bond between two like atoms of a non-metal or metalloid to those atoms.", "Electrons between the atoms, as in an electride, count as an atom's unless the density has a maximum there.", "The values leave out spin–orbit coupling."], "structure": {"cell": {"a": 8.217, "b": 8.244, "c": 11.648}, "sites": [["Y", "8h", 0, 0.012, 0.748], ["Y", "8i", 0.244, 0.25, 0.5053], ["Sn", "4a", 0, 0, 0], ["Se", "4b", 0, 0, 0.5], ["Se", "4c", 0.25, 0.25, 0.25], ["S", "4d", 0.25, 0.25, 0.75]], "relaxed_in": "r²SCAN+rVV10", "starting_structure": "a calculated one from the Alexandria database"}, "values": {"mean_charges_e": {"Y": 1.71, "Sn": -1.99, "Se": -1.58, "S": -1.69}, "charges_of_unlike_sites_e": {"Se1": -1.62, "Se2": -1.55}, "mean_basin_volumes_Å3": {"Y": 16.2, "Sn": 38.4, "Se": 32.4, "S": 29.0}}, "ground_state": {"method": "r²SCAN+rVV10", "program": "our DFT code", "energy_above_hull_meV_per_atom": 47, "magnetic_order": "none"}, "run_times": {"this_property": ["Our DFT code, r²SCAN+rVV10 single point with Bader charges (16 atoms, 6×6×6 k-mesh): 31 s on 16 vCPUs (Intel Xeon)."]}}